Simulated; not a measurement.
{"formula": "GdAl2", "space_group": "Fd-3m", "property": "the elastic constants, and the bulk, shear and Young's moduli, in HSE06", "method": {"name": "small strains in HSE06, starting from the crystal as relaxed in HSE06", "program": "dft", "run_in": "HSE06", "in_general": "The crystal is relaxed in HSE06, with D3 dispersion if its ground state is in HSE06+D3 or has layers, chains or molecules, and strained slightly along each independent direction, in its magnetic order. Each cell's atoms are relaxed on a coarse k-mesh, and r²SCAN's change of stress on a fine one corrects for that, except in magnetic, correlated or nearly gapless insulators. The moduli are Hill's means at 0 K. The DFT code relaxes the crystal and each strained cell's atoms, and gives the stresses. Our own scripts combine them and fit the constants.", "caveats": ["Those differ slightly, which adds to the error of any difference between the runs, and can by itself fail a check."]}, "caution": "Some of these results are doubtful; see the notes after them.", "structure": {"origin_choice": 2, "cell": {"a": 7.906}, "sites": [["Gd", "8a", 0.125, 0.125, 0.125], ["Al", "16d", 0.5, 0.5, 0.5]], "relaxed_in": "HSE06", "starting_structure": "a calculated one from the Materials Project"}, "values": {"bulk_modulus_in_HSE06_in_GPa": 81, "shear_modulus_in_HSE06_in_GPa": 66, "Young's_modulus_in_HSE06_in_GPa": 156}, "notes_on_the_results": {"notes": ["The DFT code strained the relaxed crystal in HSE06. Its largest moment is 7.26 μB. Its stresses are corrected for a coarse k-mesh by runs of r²SCAN. r²SCAN has next to no gap there, so that correction is rough.", "Elastic constants in GPa (atoms relaxed under strains of about 2%): C₁₁ = 177, C₁₂ = 32.8, C₄₄ = 62.8.", "A polycrystal, by Hill's mean: bulk modulus 80.9 GPa, shear modulus 66.4 GPa, Young's modulus 156 GPa, Poisson's ratio 0.18.", "With 216 k-points on the coarse mesh in place of 125, the bulk and shear moduli are 80.6 and 66.3 GPa, and single strains' stiffnesses move by up to 1%.", "Held at the hybrid's lattice and not its own, and with its atoms relaxed, r²SCAN gives a bulk modulus of 79.5 GPa and a shear modulus of 67.2 GPa."], "on_the_method": {"caveats": ["The DFT code strained the relaxed crystal in HSE06. Its largest moment is 7.26 μB. Its stresses are corrected for a coarse k-mesh by runs of r²SCAN.", "r²SCAN has next to no gap there, so that correction is rough.", "With 216 k-points on the coarse mesh in place of 125, the bulk and shear moduli are 80.6 and 66.3 GPa, and single strains' stiffnesses move by up to 1%."]}}, "run_times": {"this_calculation": ["r²SCAN relaxation in a fixed cell for the elastic constants, 3 runs (6 atoms, 12×12×12 k-mesh, spin-polarised): from 14 s (1 step) to 76 s (3 steps) on 16 vCPUs, summing to 2.4 min.", "HSE06 relaxation in a fixed cell for the elastic constants, 3 runs (6 atoms, 5×5×5 k-mesh, spin-polarised): from 40 s (1 step) to 3.6 min (3 steps) on 16 vCPUs (AMD EPYC), summing to 6.7 min.", "r²SCAN single point for the elastic constants, 5 runs (6 atoms, spin-polarised): from 5 s (5×5×5 k-mesh) to 9 s (6×6×6 k-mesh) on 4 vCPUs (AMD EPYC), summing to 37 s.", "r²SCAN single point for the elastic constants (6 atoms, 12×12×12 k-mesh, spin-polarised): 20 s on 4 vCPUs (AMD EPYC).", "r²SCAN single point for the elastic constants, 2 runs (6 atoms, 12×12×12 k-mesh, spin-polarised): 18 to 72 s each on 16 vCPUs (AMD EPYC).", "HSE06 single point for the elastic constants, 2 runs (6 atoms, 6×6×6 k-mesh, spin-polarised): 1.9 min each on 16 vCPUs (AMD EPYC).", "Together these used 3.9 vCPU-hours."]}}